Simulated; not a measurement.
{"material": "amorphous Si₀.₈Er₀.₂O₁.₉ on GaN", "family": "amorphous insulators on GaN and silicon carbide", "design": {"channel": "GaN", "host": "Si", "guest": "Er", "share": 0.2, "nitrogen": 0}, "what": "one cell of amorphous Si₀.₈Er₀.₂O₁.₉", "formula": "Er8O76Si32", "method": "Quenched from the melt with the learned potential PET-MAD, which also gave the vibrations, and relaxed with its cell in r²SCAN (our DFT code). The gap with vibrations is from one snapshot, so its difference from the gap at rest is noisy. A gap is at Γ. It passes over one filled level for every 20 anions, and up to as many empty ones that are spread over fewer than ten atoms. The optical permittivity is from r²SCAN in VASP.", "check_against_measurements": {"summary": "Barriers for holes were compared with 18 photoemission values from three groups, mostly of simple oxides on GaN. A change of insulator within one group's values was 0.63 eV off, against 1.03 eV for predicting no change, but among the metal oxides alone it was hardly better than predicting no change. Barriers for electrons failed the same check (1.6 eV off, no better than no change), and oxynitrides, the interface's own dipole and the other properties are unchecked.", "properties": {"barrier for holes": {"bar": "missed, with an error in a change of 0.63 eV, where 0.5 was allowed and predicting no change gives 1.03", "least_change_taken_as_resolved": "0.65 eV"}}, "failed": {"barrier for electrons": "an error in a change of 1.63 eV, against a bar of 0.50 and 1.60 for predicting no change"}}, "known_limit": "Against 12 measured cases on GaN and SiC, ten of this method's conduction edges were within about 0.8 eV, as often high as low. MgO's was about 3 eV too low, and that of an oxide of Al and Ti 1.5 eV too high. So a change in the barrier for electrons between insulators was no better than predicting none. Where our DFT code holds a lanthanide's 4f shell in the core, it uses pslibrary's PAW files with an added f projector. That projector was set by agreement with VASP, so a repeat in VASP isn't wholly independent.", "caveats": ["The learned potential treated Er as Y. DFT has Er with its 4f shell in the core, so the edges leave out any 4f levels.", "By our own rule, a cell is partly crystallised if its cations' strongest Bragg peak is over half a perfect crystal's. Glassy ones have 0.15 to 0.4 of it, and some lie between.", "The hybrid's gaps of these glasses can miss those of real films by about 2 eV either way. Silica's is 9.9 eV against a measured 8.9 (Afanas'ev and Stesmans, 2000), and MgO's barriers on GaN are 2.3 eV for holes and 0.1 for electrons, against a measured 1.2 and 2.8 (Supardan and colleagues, 2019)."], "quench_ps": 14.1, "partly_crystallised": false, "density_g_cm3": 3.435, "optical_permittivity_zz": 2.409, "gap_ev": {"r2scan": 5.115, "hse06": 6.21, "dielectric_dependent_pbe0": 8.616, "dielectric_dependent_pbe0_with_vibrations": 8.305}, "cations": {"Er": {"anions_around": 6.25, "median_bond_angstrom": 2.308}, "Si": {"anions_around": 4.0, "median_bond_angstrom": 1.624}}, "largest_force_left_ev_angstrom": 0.043, "structure_from_learned_potential": {"lattice_angstrom": [[11.933, 0.0, 0.0], [0.0, 11.933, 0.0], [0.0, 0.0, 11.933]], "sites_fractional": [["O", 0.0935, 0.6156, 0.2669], ["O", 0.4765, 0.1814, 0.7183], ["O", 0.1889, 0.6543, 0.6752], ["O", 0.7948, 0.035, 0.5853], ["Si", 0.5735, 0.7725, 0.6272], ["Si", 0.2107, 0.0059, 0.5195], ["Er", 0.9964, 0.2214, 0.4865], ["Si", 0.6723, 0.0112, 0.543], ["O", 0.2958, 0.5856, 0.3522], ["O", 0.7411, 0.659, 0.1387], ["O", 0.6339, 0.7053, 0.726], ["Si", 0.4016, 0.9125, 0.9945], ["O", 0.471, 0.5417, 0.4551], ["O", 0.4536, 0.5987, 0.9986], ["Er", 0.9509, 0.9974, 0.6693], ["Si", 0.184, 0.7906, 0.9819], ["Er", 0.4342, 0.9766, 0.7137], ["O", 0.2252, 0.0624, 0.391], ["O", 0.3185, 0.0336, 0.5971], ["Si", 0.8862, 0.1065, 0.9239], ["O", 0.1275, 0.3359, 0.5047], ["Si", 0.9832, 0.6829, 0.9069], ["O", 0.4652, 0.9066, 0.8789], ["Si", 0.5057, 0.2489, 0.074], ["O", 0.3018, 0.8381, 0.2724], ["O", 0.7594, 0.2142, 0.1847], ["Si", 0.4166, 0.4199, 0.4983], ["O", 0.4853, 0.2549, 0.2083], ["O", 0.4818, 0.485, 0.239], ["O", 0.0932, 0.0584, 0.5676], ["O", 0.6115, 0.7073, 0.5113], ["O", 0.1875, 0.4208, 0.2386], ["O", 0.3085, 0.1092, 0.8294], ["Si", 0.1345, 0.0947, 0.2942], ["O", 0.7121, 0.5056, 0.5714], ["O", 0.1573, 0.7941, 0.114], ["O", 0.0293, 0.6824, 0.4626], ["O", 0.0038, 0.1611, 0.9836], ["O", 0.7028, 0.81, 0.2893], ["Si", 0.4276, 0.8181, 0.2257], ["Si", 0.3233, 0.5878, 0.0162], ["Si", 0.9052, 0.2912, 0.7727], ["O", 0.2833, 0.6005, 0.146], ["Si", 0.8242, 0.5718, 0.0605], ["O", 0.8154, 0.4654, 0.141], ["O", 0.3711, 0.247, 0.0287], ["O", 0.6292, 0.3623, 0.3447], ["O", 0.8223, 0.6873, 0.547], ["Si", 0.507, 0.3532, 0.296], ["O", 0.2129, 0.869, 0.5113], ["Si", 0.2094, 0.5522, 0.2478], ["Si", 0.71, 0.1145, 0.1119], ["Si", 0.6421, 0.9309, 0.2911], ["O", 0.2553, 0.6819, 0.9471], ["O", 0.9573, 0.2167, 0.6747], ["O", 0.0833, 0.8327, 0.3123], ["O", 0.4727, 0.6978, 0.2782], ["O", 0.0606, 0.5844, 0.8516], ["Si", 0.9557, 0.7059, 0.5762], ["Er", 0.7694, 0.5974, 0.7685], ["O", 0.2649, 0.2583, 0.6565], ["Si", 0.3044, 0.338, 0.9489], ["O", 0.8343, 0.3345, 0.4865], ["Si", 0.3456, 0.216, 0.756], ["O", 0.9008, 0.7146, 0.2811], ["O", 0.1371, 0.4401, 0.7031], ["O", 0.1618, 1.0, 0.191], ["O", 0.6782, 0.2895, 0.6468], ["Si", 0.025, 0.7124, 0.3313], ["O", 0.5522, 0.3649, 0.0276], ["O", 0.9292, 0.0093, 0.8455], ["O", 0.1598, 0.2071, 0.2141], ["Si", 0.4328, 0.5791, 0.3276], ["Si", 0.7158, 0.6222, 0.4949], ["O", 0.4293, 0.8152, 0.0896], ["O", 0.5086, 0.9109, 0.2777], ["Er", 0.8033, 0.3505, 0.2835], ["O", 0.2803, 0.4625, 0.9856], ["O", 0.9419, 0.6301, 0.0285], ["O", 0.6075, 0.9108, 0.6196], ["O", 0.7421, 0.5527, 0.9515], ["Si", 0.0971, 0.5689, 0.7215], ["Er", 0.2379, 0.094, 0.0108], ["Si", 0.7674, 0.3777, 0.5935], ["Er", 0.5922, 0.5268, 0.0696], ["Si", 0.0892, 0.3274, 0.2189], ["Si", 0.0461, 0.2908, 0.9731], ["O", 0.6672, 0.9812, 0.4122], ["O", 0.988, 0.3508, 0.8673], ["O", 0.4375, 0.7864, 0.6309], ["O", 0.3044, 0.456, 0.5633], ["Si", 0.7687, 0.6977, 0.2671], ["O", 0.7316, 0.6009, 0.3601], ["O", 0.5839, 0.1174, 0.5534], ["Si", 0.5592, 0.2325, 0.6199], ["O", 0.9778, 0.5947, 0.6545], ["O", 0.0396, 0.3526, 0.0923], ["O", 0.8387, 0.4012, 0.7133], ["O", 0.3623, 0.3315, 0.8287], ["O", 0.9744, 0.8248, 0.6276], ["Er", 0.2845, 0.7175, 0.5451], ["O", 0.9895, 0.3307, 0.3075], ["O", 0.8767, 0.7142, 0.8345], ["O", 0.7984, 0.0696, 0.0187], ["O", 0.0643, 0.7916, 0.9216], ["Si", 0.1784, 0.8677, 0.224], ["O", 0.4923, 0.3414, 0.5758], ["O", 0.6855, 0.0053, 0.1899], ["Si", 0.2034, 0.3697, 0.6069], ["O", 0.0133, 0.1038, 0.345], ["O", 0.4022, 0.3486, 0.3841], ["O", 0.39, 0.0276, 0.0622], ["O", 0.2597, 0.9017, 0.957], ["O", 0.5919, 0.1485, 0.0479], ["O", 0.8289, 0.2111, 0.8535], ["O", 0.1819, 0.2731, 0.9485]]}, "structure_after_r2scan": {"lattice_angstrom": [[11.826, 0.234, 0.157], [0.234, 11.879, 0.272], [0.157, 0.272, 11.893]], "sites_fractional": [["O", 0.0945, 0.6128, 0.2646], ["O", 0.4773, 0.1722, 0.718], ["O", 0.1868, 0.6564, 0.6747], ["O", 0.7926, 0.0286, 0.5854], ["Si", 0.5717, 0.772, 0.6359], ["Si", 0.2097, 0.0023, 0.5186], ["Er", 0.0016, 0.2263, 0.4887], ["Si", 0.6708, 0.0074, 0.5426], ["O", 0.2977, 0.5722, 0.3414], ["O", 0.7358, 0.6565, 0.1394], ["O", 0.6376, 0.7008, 0.7315], ["Si", 0.3995, 0.9152, 0.9943], ["O", 0.4722, 0.5404, 0.4519], ["O", 0.4605, 0.6058, 0.9871], ["Er", 0.9481, 0.993, 0.6685], ["Si", 0.1809, 0.8001, 0.9812], ["Er", 0.4312, 0.9765, 0.7153], ["O", 0.2243, 0.0615, 0.3881], ["O", 0.3139, 0.0285, 0.5968], ["Si", 0.8975, 0.1036, 0.9268], ["O", 0.124, 0.3431, 0.509], ["Si", 0.9831, 0.6875, 0.9116], ["O", 0.4638, 0.9045, 0.8778], ["Si", 0.5112, 0.2553, 0.0716], ["O", 0.2955, 0.8341, 0.273], ["O", 0.765, 0.2146, 0.1807], ["Si", 0.4169, 0.4195, 0.4974], ["O", 0.4914, 0.2563, 0.2075], ["O", 0.4937, 0.4835, 0.2365], ["O", 0.0887, 0.0557, 0.5661], ["O", 0.6019, 0.7096, 0.5172], ["O", 0.1898, 0.4183, 0.2216], ["O", 0.3065, 0.1117, 0.8361], ["Si", 0.1314, 0.0945, 0.2925], ["O", 0.7005, 0.5001, 0.5713], ["O", 0.1527, 0.7956, 0.1144], ["O", 0.0175, 0.6719, 0.4606], ["O", 0.0157, 0.1597, 0.9801], ["O", 0.6944, 0.8077, 0.2856], ["Si", 0.4251, 0.8202, 0.227], ["Si", 0.329, 0.5951, 0.0049], ["Si", 0.9052, 0.2906, 0.7724], ["O", 0.2864, 0.6002, 0.1356], ["Si", 0.8261, 0.5696, 0.0658], ["O", 0.8175, 0.4621, 0.15], ["O", 0.3762, 0.2531, 0.0289], ["O", 0.6339, 0.3481, 0.3497], ["O", 0.813, 0.6807, 0.5542], ["Si", 0.5137, 0.3483, 0.2967], ["O", 0.2146, 0.8653, 0.5111], ["Si", 0.2122, 0.5482, 0.2388], ["Si", 0.7167, 0.1161, 0.1127], ["Si", 0.6342, 0.9304, 0.2937], ["O", 0.2597, 0.6963, 0.9393], ["O", 0.9567, 0.2159, 0.6742], ["O", 0.0742, 0.8288, 0.3131], ["O", 0.474, 0.697, 0.2774], ["O", 0.0643, 0.5874, 0.8581], ["Si", 0.9471, 0.704, 0.5746], ["Er", 0.7801, 0.5984, 0.7728], ["O", 0.2655, 0.2586, 0.6575], ["Si", 0.3094, 0.3451, 0.9444], ["O", 0.8366, 0.3334, 0.488], ["Si", 0.3467, 0.2166, 0.7582], ["O", 0.8966, 0.7109, 0.2749], ["O", 0.1378, 0.4416, 0.708], ["O", 0.1557, 0.0002, 0.1914], ["O", 0.6809, 0.2796, 0.6498], ["Si", 0.0193, 0.7067, 0.3287], ["O", 0.5543, 0.373, 0.0227], ["O", 0.9401, 0.0098, 0.8448], ["O", 0.1604, 0.2054, 0.2053], ["Si", 0.4352, 0.5756, 0.3224], ["Si", 0.708, 0.6207, 0.4992], ["O", 0.4294, 0.8158, 0.0912], ["O", 0.4996, 0.913, 0.2805], ["Er", 0.8074, 0.3393, 0.2855], ["O", 0.2876, 0.4731, 0.9699], ["O", 0.9429, 0.6307, 0.0351], ["O", 0.6026, 0.9107, 0.6251], ["O", 0.7501, 0.5506, 0.9549], ["Si", 0.0967, 0.5713, 0.7266], ["Er", 0.2382, 0.1027, 0.0177], ["Si", 0.7641, 0.3748, 0.5948], ["Er", 0.5944, 0.5299, 0.0655], ["Si", 0.0895, 0.3294, 0.2112], ["Si", 0.0475, 0.2933, 0.9689], ["O", 0.663, 0.9712, 0.4153], ["O", 0.9868, 0.352, 0.861], ["O", 0.4342, 0.7894, 0.6468], ["O", 0.3016, 0.4586, 0.5607], ["Si", 0.7637, 0.6944, 0.2657], ["O", 0.7275, 0.6006, 0.3653], ["O", 0.5851, 0.1198, 0.5461], ["Si", 0.5622, 0.2286, 0.62], ["O", 0.9733, 0.5968, 0.6647], ["O", 0.0321, 0.3531, 0.0869], ["O", 0.8328, 0.4006, 0.7126], ["O", 0.3673, 0.3322, 0.8226], ["O", 0.9635, 0.8241, 0.6184], ["Er", 0.2968, 0.7195, 0.5565], ["O", 0.9943, 0.3342, 0.3078], ["O", 0.8753, 0.7183, 0.8389], ["O", 0.8127, 0.0637, 0.0272], ["O", 0.0607, 0.7967, 0.9226], ["Si", 0.1713, 0.8652, 0.2239], ["O", 0.4931, 0.3417, 0.5798], ["O", 0.6808, 0.0108, 0.1953], ["Si", 0.2012, 0.3732, 0.6078], ["O", 0.01, 0.1108, 0.3475], ["O", 0.406, 0.348, 0.3859], ["O", 0.3914, 0.0291, 0.0606], ["O", 0.2546, 0.9135, 0.9621], ["O", 0.6012, 0.1547, 0.0431], ["O", 0.8324, 0.2116, 0.8606], ["O", 0.1863, 0.2834, 0.949]]}, "run_times": ["r²SCAN and HSE06 on the channel's crystal in our DFT code (4 atoms): 11 s on 16 vCPUs (Intel Xeon).", "melt, quench and vibrations of the glass with PET-MAD, 6 runs (116 atoms): 2,197 to 2,399 s each on 4 vCPUs (AMD EPYC).", "r²SCAN relaxation of the glass in our DFT code, 6 runs (116 atoms): 163 to 704 s each on 16 vCPUs (AMD EPYC, Intel Xeon).", "levels of the glass in our DFT code, once with HSE06 and twice with dielectric-dependent PBE0, 6 runs (116 atoms): 194 to 747 s each on 16 vCPUs (AMD EPYC, Intel Xeon).", "melt and quench of the insulator on the channel with PET-MAD, 10 runs (293 atoms): 1,230 to 1,949 s each on 16 vCPUs (AMD EPYC).", "r²SCAN relaxation of the stack in our DFT code, 10 runs (383 atoms): 354 to 1,063 s each on 16 vCPUs (AMD EPYC, Intel Xeon)."]}